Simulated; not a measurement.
{"formula": "K3Cu2PdF9", "space_group": "P4/mmm", "property": "relaxed structure and formation energy", "method": {"name": "r²SCAN", "program": "dft", "known_error": "On oxides and halides in our tests, it missed measured formation enthalpies by 0.07 eV per atom and volumes by 1% on average. Its competing phases and elements may have used any of our builds. Put on one zero, their energies agreed within 0.13 meV per atom in nine of ten, but about one magnetic run in fifty ended in another state."}, "notes": ["A learned potential took the relaxation's first steps, and DFT finished it. No distortion of lower symmetry was looked for, except any that an order of spins or orbitals brings, so the crystal may be unstable against one.", "The hull is built from a list of measured and predicted phases of these elements, in the same method. Most of those were relaxed by a learned potential and then loosely by DFT, which in a few left the potential's cell as it was.", "In our tests the cohesive energies of 22 transition metals missed by 0.4 eV per atom on average, and a compound carries its elements' errors in proportion.", "A label such as K1 counts that element's sites, in the structure's order.", "The formation energy is relative to bcc K, fcc Cu, fcc Pd (ferromagnetic in r²SCAN, unlike the real metal; the moments lower that metal by about 10 meV per Pd atom) and F₂ molecules.", "Our list of phases has no other structure of this formula, so none was compared.", "Its gap is called direct or indirect in the zone of the magnetic cell, which is twice as large as the crystal's primitive cell and folds its bands.", "r²SCAN can choose the wrong magnetic order, or give one to a crystal that really has none."], "caution": "Some of these results are doubtful; see the notes after them.", "values": {"formation_energy_eV_per_atom": -2.274, "energy_above_hull_meV_per_atom": 26, "cohesive_energy_eV_per_atom": 3.76, "band_gap_eV": 0.2, "gap_is_direct": true, "least_direct_gap_eV": 0.2, "density_g_per_cm3": 4.16, "volume_Å3_per_atom": 13.87, "magnetic_order": "antiferromagnetic", "kind_of_order_is_decided_in_this_method": true, "net_moment_μB_per_formula_unit": 0.0, "dimensions_of_bonding": 3, "is_polar": false, "nearest_neighbours_Å": {"Cu–F": 1.88, "Pd–F": 2.09, "K–F": 2.81}, "neighbours": {"K1": "12 F (8 at 2.84 and 4 at 2.96 Å) [KF₁₂ cuboctahedron]", "K2": "12 F (4 at 2.81, 4 at 2.96 and 4 at 3.00 Å) [KF₁₂ cuboctahedron]", "Cu": "6 F (1 at 1.88, 1 at 1.90 and 4 at 2.09 Å) [CuF₆ octahedron, uneven bonds]", "Pd": "6 F (4 at 2.09 and 2 at 2.15 Å) [PdF₆ octahedron]", "F1 and F4": "2 Cu at 1.90 to 2.09 Å (179 to 180° apart) and 4 K at 2.81 to 2.96 Å", "F2": "2 Pd at 2.09 Å (180° apart) and 4 K at 3.00 Å", "F3": "1 Cu at 1.88 Å, 1 Pd at 2.15 Å (Cu–F–Pd 180°) and 4 K at 2.96 Å"}, "shortest_distances_of_other_pairs_Å": {"K–Cu": 3.51, "K–Pd": 3.66, "K–K": 3.78, "Cu–Cu": 3.8}, "lowest_mixture_of_other_formulas": [{"formula": "KCuF3", "space_group": "I4/mcm", "share_of_atoms": 0.667, "formation_energy_eV_per_atom": -2.39, "structure_is_from": "the Materials Project"}, {"formula": "KPdF3", "space_group": "Pm-3m", "share_of_atoms": 0.333, "formation_energy_eV_per_atom": -2.121, "structure_is_from": "the Materials Project"}], "energy_above_that_mixture_meV_per_atom": 26}, "structure": {"cell": {"a": 4.187, "c": 11.867}, "sites": [["K", "1a", 0, 0, 0], ["K", "2g", 0, 0, 0.3188], ["Cu", "2h", 0.5, 0.5, 0.1602], ["Pd", "1d", 0.5, 0.5, 0.5], ["F", "1c", 0.5, 0.5, 0], ["F", "2e", 0, 0.5, 0.5], ["F", "2h", 0.5, 0.5, 0.3189], ["F", "4i", 0, 0.5, 0.1614]], "relaxed_in": "r²SCAN", "before_relaxation": {"source": "a calculated one, made by putting other elements into a structure from the Materials Project or the Crystallography Open Database and relaxing it with the learned potential PET-OMat", "space_group": "P4/mmm", "cell": {"a": 4.165, "c": 12.438}, "sites": [["K", "1a", 0, 0, 0], ["K", "2g", 0, 0, 0.3197], ["Cu", "2h", 0.5, 0.5, 0.1629], ["Pd", "1d", 0.5, 0.5, 0.5], ["F", "1c", 0.5, 0.5, 0], ["F", "2e", 0, 0.5, 0.5], ["F", "2h", 0.5, 0.5, 0.3295], ["F", "4i", 0, 0.5, 0.1659]]}}, "notes_on_the_results": {"notes": ["Through its 6 F, Cu shares corners with 5 Cu (Cu–F–Cu 179 to 180°) and 1 Pd. Through its 6 F, Pd shares corners with 2 Cu and 4 Pd (Pd–F–Pd 180°). That count leaves out K.", "Without a U, the gap in r²SCAN of a compound with moments on an open d shell can be several times too narrow."]}, "run_times": {"relaxation_and_ground_state": ["The learned potential PET-MAD, first guess at the structure, which DFT may not use (15 atoms): 12 s on 4 vCPUs (Intel Xeon).", "r²SCAN single point (15 atoms, 50 k-points, spin-polarised): 4.2 min on 4 vCPUs (Intel Xeon).", "r²SCAN relaxation, 2 runs (spin-polarised, 6 steps): 8 s (15 atoms, 243 k-points) and 26 s (30 atoms, 100 k-points) on 16 vCPUs.", "r²SCAN single point, 6 runs (15 atoms, 128 k-points, light settings): from 10 s to 20 s (both of those: spin-polarised) on 4 vCPUs, summing to 80 s.", "r²SCAN single point, 17 runs (spin-polarised): from 5 s to 28 s (both of those: 30 atoms, 64 k-points, light settings) on 16 vCPUs, summing to 3.6 min.", "r²SCAN single point with band energies, 2 runs (30 atoms, 100 k-points, spin-polarised): 12 s (bands at 6 k-points) and 44 s (bands at 58 k-points) on 16 vCPUs.", "Together these used 1.7 vCPU-hours."]}}